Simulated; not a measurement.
{"formula": "InAlP2", "space_group": "I-42d", "property": "a U for most anions' p and metals' d shells, and the gap", "method": {"name": "ACBN0, starting from the crystal as relaxed in r²SCAN", "program": "Octopus 16.4; Quantum ESPRESSO 7.5", "run_in": "PBEsol+U by ACBN0", "as_run": ["Octopus calculated a U, less its J, for each shell below, from its own orbitals and occupations by ACBN0, self-consistently in PBEsol, without spin or spin–orbit coupling and with no atom moved."], "by_quantity": ["band gap: PBEsol with ACBN0's U's"], "in_general": "ACBN0 gives most anions' p shells and most metals' filled or filling d shells a U, from their Hartree–Fock energy, self-consistently in PBEsol without spin–orbit coupling. Its orbitals aren't orthogonalised, which can change gaps by 1 eV. A magnet starts from its ground state's order, and its orbitals' states aren't searched. On 67 crystals, four magnetic, our tests missed measured gaps by 0.5 eV on average, and by up to 2.4. Octopus calculates the U's and the bands, and Quantum ESPRESSO checks the gap with the same U's. Our own scripts read the gaps from them.", "caveats": ["The real crystal is zinc blende with In and Al at random. This is an ordered model of it, of the chalcopyrite type."]}, "notes": ["Octopus calculated a U, less its J, for each shell below, from its own orbitals and occupations by ACBN0, self-consistently in PBEsol, without spin or spin–orbit coupling and with no atom moved.", "Hubbard U: In 4d 16.05 and P 3p 4.03 eV. No other shell gets one. A state counts towards a U by its share on that shell, so the U is smaller, often by half, where the shell's band mixes with another.", "The band edges were sought on the k-mesh, and at the ground state's own edges and nearest valleys."], "values": {"band_gap_by_ACBN0_in_eV": 2.5, "mean_U_of_the_most_electronegative_anion's_p_shell_by_ACBN0_in_eV": 4.0}, "structure": {"cell": {"a": 5.691, "c": 11.327}, "sites": [["In", "4a", 0, 0, 0], ["Al", "4b", 0, 0, 0.5], ["P", "8d", 0.2773, 0.25, 0.125]], "relaxed_in": "r²SCAN", "starting_structure": "a calculated one from the Alexandria database"}, "notes_on_the_results": {"notes": ["Band gap: those U's give 2.50 eV (Quantum ESPRESSO, which checks it, gives 2.53 eV). It is direct. In plain PBEsol, on the same structure, the gap is 1.58 eV."]}, "run_times": {"this_calculation": ["Octopus, PBEsol ACBN0 self-consistent DFT+U ground state with a second run without U (8 atoms, 32 k-points, 42×34×42 real-space grid): 10 min on 16 vCPUs (AMD EPYC)."]}}